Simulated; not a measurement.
{"formula": "Rb2SiCl6", "space_group": "Fm-3m", "property": "refractive index and optical absorption", "method": {"name": "r²SCAN+rVV10 by independent particles, moved to HSE06's gap, without excitons, local fields, phonons or spin–orbit coupling", "program": "dft", "known_error": "In our tests on 54 crystals with direct gaps over 1.2 eV, it missed the refractive index measured below the gap by 3% on average, while Abbe numbers were about a quarter too high, and absorption near the edge was often only half the measured."}, "notes": ["The onsets rest on HSE06's gap, which is too narrow in such halides, and leave out excitons, which lower a real edge and so take back part of that error. In our tests on five, that gap lay from 1.5 eV under the measured edge of absorption to 0.3 above it.", "The remaining notes are on the crystal's structure and ground state.", "The gap of a halide in r²SCAN+rVV10 is typically 25 to 35% too narrow, by our tests."], "structure": {"cell": {"a": 9.732}, "sites": [["Rb", "8c", 0.25, 0.25, 0.25], ["Si", "4a", 0, 0, 0], ["Cl", "24e", 0.2287, 0, 0]], "relaxed_in": "r²SCAN+rVV10", "starting_structure": "a calculated one, made by putting other elements into a structure from the Materials Project or the Crystallography Open Database and relaxing it with the learned potential PET-OMat"}, "values": {"refractive_index_at_long_wavelengths": 1.72, "electronic_permittivity": 2.97, "refractive_index_at_589_nm": 1.74, "abbe_number": 50, "onset_of_direct_absorption_at_1_per_μm_eV": 5.07, "onset_above_band_gap_eV": 0.64, "onset_of_direct_absorption_at_10_per_μm_eV": 8.05, "direct_absorption_at_589_nm_per_μm": 0, "efficiency_of_an_ideal_solar_cell_0.5_μm_thick_by_direct_absorption_percent": 0.0}, "ground_state": {"method": "r²SCAN+rVV10", "program": "dft", "energy_above_hull_meV_per_atom": 0, "magnetic_order": "none"}, "notes_on_the_results": {"notes": ["Every transition is moved up by 0.89 eV, which makes the least direct gap 4.43 eV, as in HSE06. That is also its band gap.", "The transition across r²SCAN+rVV10's least direct gap, at Γ, is forbidden or nearly so: its Kane energy 2|p|²/m is under 0.01 eV. The first transition at that point whose mean Kane energy is 1 eV or more lies 0.62 eV higher.", "Direct absorption that is under 1 per μm, but can still matter in a thick piece, begins at the least direct gap of 4.43 eV.", "Up to 11 eV, the mean ε₂, smoothed by 0.1 eV, has peaks of 0.52 at 6.1 eV and 7.4 at 9.6 eV."]}, "run_times": {"this_property": ["HSE06 single point with band energies (9 atoms, 3×3×3 k-mesh, bands at 3 k-points): 5 s on 16 vCPUs (AMD EPYC 9R45).", "r²SCAN+rVV10 single point with independent-particle optics (9 atoms, 4×4×4 k-mesh, 75 bands, k·p interpolation between the k-points): 17 s on 4 vCPUs (AMD EPYC).", "r²SCAN+rVV10 single point with independent-particle optics (9 atoms, 4×4×4 k-mesh, 1 k-point for the optics, 22 empty bands): 10 s on 4 vCPUs (AMD EPYC).", "Together these used 3.1 vCPU-minutes."]}}